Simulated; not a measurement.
{"formula": "BiCuO(AsO4)", "space_group": "P-1", "property": "a calculation that gave no result", "of": {"calculation": "magnetocrystalline anisotropy", "settings": {"functional": "r2SCAN", "self-consistent": false}}, "method": {"name": "magnetocrystalline anisotropy, for the crystal as relaxed in r²SCAN+U (U = 3 eV on Cu)", "program": "dft"}, "notes": ["The remaining notes are on the crystal's structure and ground state.", "In our tests on ten oxides and oxychlorides of divalent Cu, the gap in r²SCAN with a U missed measured ones by 0.4 eV on average, and was from 1.0 too narrow to 0.4 too wide.", "r²SCAN+U can choose the wrong magnetic order, or give one to a crystal that really has none.", "Where Cu is beyond divalent, the gap and the moments can be false: r²SCAN with a U gave both to LaCuO₃, whose films are paramagnetic metals (Wang et al., arXiv:2504.07369, 2025)."], "structure": {"cell": {"a": 5.152, "b": 6.83, "c": 7.315, "alpha": 112.89, "beta": 98.22, "gamma": 105.72}, "sites": [["Bi", "2i", 0.0992, 0.0312, 0.2614], ["Cu", "2i", 0.3337, 0.7443, 0.8789], ["As", "2i", 0.3447, 0.6072, 0.3072], ["O", "2i", 0.0782, 0.3722, 0.2694], ["O", "2i", 0.2286, 0.7216, 0.1599], ["O", "2i", 0.2744, 0.0419, 0.0171], ["O", "2i", 0.3697, 0.4479, 0.7483], ["O", "2i", 0.438, 0.7953, 0.5616]], "relaxed_in": "r²SCAN+U (U = 3 eV on Cu)", "starting_structure": "a calculated one from the Open Quantum Materials Database"}, "ground_state": {"method": "r²SCAN+U", "program": "dft", "energy_above_hull_meV_per_atom": 22, "magnetic_order": "antiferromagnetic"}, "notes_on_the_results": {"notes": ["The anisotropy is not settled, since second variation couldn't be solved, and self-consistent runs alone aren't made for an order of so low a symmetry. The finest k-mesh has 48 points, with a smearing of 0.05 eV."]}, "run_times": {"this_calculation": ["r²SCAN single point with force-theorem magnetic anisotropy, stopped by an error (16 atoms, 48 k-points, spin-polarised): 1.8 min on 16 vCPUs (AMD EPYC).", "r²SCAN single point (16 atoms, 48 k-points, spin-polarised): 25 s on 16 vCPUs (AMD EPYC).", "pymatgen, Ewald sums of magnetic dipoles: 1 s on 4 vCPUs (AMD EPYC).", "Together these used 35 vCPU-minutes."]}}